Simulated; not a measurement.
{"formula": "AgHf(BO3)2", "space_group": "C2/c", "property": "altermagnetism and spin splitting", "method": {"name": "r²SCAN", "program": "dft", "known_error": "Its classing of a given order agreed with a second analysis for all 137 antiferromagnets in our tests, so it is as sure as the calculated order and structure."}, "notes": ["In the calculated order, spins are opposed in all of the Ag–Ag pairs at 3.71 Å and in none at 5.07 Å. The real crystal's pattern can be another.", "The values leave out spin–orbit coupling.", "The remaining notes are on the crystal's structure and ground state.", "r²SCAN can choose the wrong magnetic order, or give one to a crystal that really has none."], "caution": "The crystal's structure or ground state is in some doubt; see the notes after the results.", "structure": {"cell": {"a": 7.279, "b": 9.804, "c": 6.509, "beta": 109.4}, "sites": [["Ag", "4e", 0, 0.0906, 0.25], ["Hf", "4e", 0, 0.5672, 0.25], ["B", "8f", 0.2429, 0.3395, 0.254], ["O", "8f", 0.0877, 0.3974, 0.0915], ["O", "8f", 0.1767, 0.0672, 0.5843], ["O", "8f", 0.2082, 0.2927, 0.7563]], "relaxed_in": "r²SCAN", "starting_structure": "a calculated one from the Alexandria database"}, "values": {"is_altermagnet": false, "largest_spin_moment_within_a_sphere_μB": 0.39}, "ground_state": {"method": "r²SCAN", "program": "dft", "energy_above_hull_meV_per_atom": 95, "magnetic_order": "antiferromagnetic"}, "notes_on_the_results": {"notes": ["It isn't an altermagnet, since a translation takes one spin's atoms to the other's, which makes the two spins' bands the same at every k-point. None of the orders that were searched is one.", "The remaining notes are on the crystal's structure and ground state.", "Without a U, the gap in r²SCAN of a compound with moments on an open d shell can be several times too narrow."]}}